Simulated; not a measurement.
{"formula": "C2H5BrN6PbS", "space_group": "P2_1/c", "property": "Bader charges", "method": {"name": "r²SCAN+rVV10, with Bader's analysis of the density", "program": "our DFT code", "known_error": "In our tests on over 100 crystals, our DFT code's and VASP's mean charges of an element differed by 0.01 e in the median, and by about 0.3 e at most, in perchlorates, where our DFT code's match a calculation with all the electrons."}, "notes": ["Sites are numbered by element in the order of the structure's list, and are given only where an element's atoms differ by 0.05 e or more.", "A Bader charge is not an oxidation state: in a salt it's usually smaller, and in an alloy it also counts how the atoms share the space.", "Our own script averages the atoms' charges, and gives any maximum of the density on a bond between two like atoms of a non-metal or metalloid to those atoms.", "The values leave out spin–orbit coupling.", "The remaining notes are on the crystal's structure and ground state.", "Without spin–orbit coupling, the gap in r²SCAN+rVV10 of a halide of Tl or Pb is typically about 10% too narrow.", "With spin–orbit coupling a gap in r²SCAN+rVV10 is usually too narrow, so it needn't be nearer the real one than the gap without."], "caution": "The crystal's structure or ground state is in some doubt; see the notes after the results.", "values": {"mean_charges_e": {"Pb": 1.27, "C": 1.2, "N": -0.83, "H": 0.43, "S": -0.14, "Br": -0.71}, "charges_of_unlike_sites_e": {"C1": 0.74, "C2": 1.66, "N1": -0.82, "N2": -0.85, "N3": -0.96, "N4": -0.7, "N5": -0.75, "N6": -0.9}, "mean_basin_volumes_Å3": {"Pb": 24.5, "C": 5.9, "N": 12.9, "H": 3.6, "S": 29.1, "Br": 40.5}}, "structure": {"cell": {"a": 9.822, "b": 11.415, "c": 7.498, "beta": 106.67}, "sites": [["Pb", "4e", 0.1541, 0.1618, 0.4294], ["C", "4e", 0.114, 0.7395, 0.9215], ["C", "4e", 0.2599, 0.6062, 0.8738], ["N", "4e", 0.0651, 0.6355, 0.9505], ["N", "4e", 0.1585, 0.5512, 0.9236], ["N", "4e", 0.2383, 0.7231, 0.8733], ["N", "4e", 0.3238, 0.6939, 0.3209], ["N", "4e", 0.3609, 0.0643, 0.2994], ["N", "4e", 0.3754, 0.5567, 0.8406], ["H", "4e", 0.2616, 0.6217, 0.277], ["H", "4e", 0.341, 0.0769, 0.159], ["H", "4e", 0.4028, 0.669, 0.4369], ["H", "4e", 0.4302, 0.6053, 0.7694], ["H", "4e", 0.4548, 0.1036, 0.3651], ["S", "4e", 0.0387, 0.6266, 0.4323], ["Br", "4e", 0.3576, 0.1221, 0.8323]], "relaxed_in": "r²SCAN+rVV10", "starting_structure": "a measured one from the Crystallography Open Database"}, "ground_state": {"method": "r²SCAN+rVV10", "program": "our DFT code", "energy_above_hull_meV_per_atom": 262, "magnetic_order": "none"}, "notes_on_the_results": {"notes": ["The remaining notes are on the crystal's structure and ground state.", "The ground state's band edges weren't searched for again with spin–orbit coupling, so its gap with that may be too wide."]}, "run_times": {"this_property": ["Our DFT code, r²SCAN+rVV10 single point with Bader charges (64 atoms, 48 k-points): 77 s on 16 vCPUs (Intel Xeon)."]}}